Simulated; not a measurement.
{"formula": "In3GaO6", "space_group": "R-3", "property": "point defect", "of": {"defect": "Sn on In's site"}, "method": {"name": "DD-RSH-CAM supercell at one k-point, with the atoms held where r²SCAN left them after a search in PBEsol, and corrected for its size", "program": "VASP 6.6.1, with our DFT code for the band gap and the permittivities, and pydefect 0.10.1 for the correction", "known_error": "Seventeen donors' levels were 0.19 eV from measured ones on average, but the six deeper than 0.1 eV were 0.4 off and the worst 1.7."}, "notes": ["Charges from +1 to −1 were calculated, in a supercell of 80 atoms whose images lie 10.6 Å apart. There, at one mean-value k-point, away from Γ, VASP relaxed eight defect structures with PBEsol, and then, with r²SCAN, the best at each charge that the defect held. A relaxation stops, often at its first step in the second functional, once it is predicted to gain under 4 meV more in the first or 8 meV in the second, and that gain is counted. One that runs out of steps may have up to 50 meV left. The size correction (after Kumagai and Oba) uses a static permittivity of 10.4 to 11.8 by axis.", "Only the nearest neighbours are listed, so longer bonds may be left out.", "The remaining notes are on the crystal's structure and ground state.", "The gap of an oxide of Zn, Cd, In or tetravalent Sn in r²SCAN is often half the real one."], "caution": "Some of these results are doubtful; see the notes after them.", "values": {"host_band_gap_eV": 4.09, "stable_charges": [1, 0], "transition_levels": [{"charges": "+1/0", "above_valence_band_eV": 4.07, "below_conduction_band_eV": 0.02, "kind": "shallow donor"}]}, "structure": {"cell": {"a": 8.94, "c": 10.578}, "sites": [["In", "18f", 0.0426, 0.2667, 0.2067], ["Ga", "3a", 0, 0, 0], ["Ga", "3b", 0, 0, 0.5], ["O", "18f", 0.0241, 0.2036, 0.4026], ["O", "18f", 0.0268, 0.185, 0.883]], "relaxed_in": "r²SCAN", "starting_structure": "a calculated one from the Alexandria database"}, "ground_state": {"method": "r²SCAN", "program": "our DFT code", "energy_above_hull_meV_per_atom": 20, "magnetic_order": "none"}, "notes_on_the_results": {"notes": ["VASP then ran DD-RSH-CAM on two of the defect's structures and on the perfect cell, with the atoms held. Those are the states that were stable in r²SCAN or might become so, and the hybrid hasn't tested any other charge. The valence-band top is the perfect cell's highest level, moved by r²SCAN's step from its k-point to the true top, and the gap of 4.1 eV is DD-RSH-CAM's by our DFT code. DD-RSH-CAM's share of exact exchange falls from 100% at short range to 24% at long range, which is the inverse of the crystal's electronic permittivity, and is half way between at 0.3 Å.", "As the Fermi level rises through the gap, the defect's charge goes from +1 to 0. (+1/0) is shallow: no deeper state of its electron was found, and a hydrogen-like model with a calculated band mass of 0.22 free-electron masses binds it by roughly 0.023 eV. No negative state was found to be stable in the gap.", "Counting from the valence-band top, the study from r²SCAN's energies, in HSE06's gap of 3.0 eV, has (+1/0) shallow, about 0.023 eV from the conduction-band bottom by a hydrogen-like model.", "At a charge of +1, it has 6 O at 2.05 to 2.14 Å, where In had 6 O at 2.13 to 2.25 Å.", "In DD-RSH-CAM some of the charge is in a band at a charge of 0, so that state is left out.", "At a charge of −1 the extra electrons spread widely from each of the search's usual starting structures that settled in PBEsol, whose conduction band lies too low. So four distorted starting structures were relaxed again at a k-point where that band lies 1.37 eV higher. None gave a settled structure with those electrons localised in the gap. A DX centre isn't ruled out.", "These further numbers aren't settled. A state at a charge of 0 isn't counted, since some of the charge is in a band. If it is counted, then by DD-RSH-CAM's own states, at +1 and 0, (+1/0) lies 0.26 eV inside the conduction band. The energy of so spread an electron depends on the cell. At its one k-point, the perfect crystal's lowest empty level lies 0.93 eV above the conduction-band bottom, and the electron gains up to 0.42 eV by exchange with itself.", "A shallow level's depth isn't the hybrid's own, since the model takes its mass and permittivity from the study in r²SCAN. In our tests on nine oxides of Zn, Cd or main-group metals, DD-RSH-CAM's gap was always wider than the measured one, by 0.7 eV on average. So this gap may be too wide, and levels may lie nearer one edge or both than is given."]}, "run_times": {"this_property": ["Our DFT code, r²SCAN DFPT permittivity and Born charges with their ground state (20 atoms, 54 k-points, further k-points of its own for the field's response): 44 s on 16 vCPUs (AMD EPYC).", "Our DFT code, RPA@r²SCAN dielectric matrix at one q-point with its ground state (20 atoms, 4 k-points, 1,018 empty bands, 150 eV screening cutoff): 20 s on 16 vCPUs (AMD EPYC).", "Our DFT code, DD-RSH-CAM single point (20 atoms, 54 k-points): 71 s on 16 vCPUs (AMD EPYC).", "Our DFT code, DD-RSH-CAM's screened stand-in single point with band energies (20 atoms, 54 k-points, bands at 2 k-points): 1.7 min on 16 vCPUs (AMD EPYC).", "Our DFT code, r²SCAN single point (20 atoms, 54 k-points): 14 s on 4 vCPUs (Intel Xeon).", "Our DFT code, HSE06 single point with band energies (20 atoms, 54 k-points, bands at 2 k-points): 84 s on 16 vCPUs (AMD EPYC).", "Our DFT code, r²SCAN single point with band energies (20 atoms, 81 k-points, bands at 4 k-points): 14 s on 4 vCPUs (AMD EPYC).", "Our DFT code, r²SCAN DFPT Γ-point phonons, permittivity and Born charges with their ground state (20 atoms, 54 k-points, further k-points of its own for the field's response): 79 s on 16 vCPUs (AMD EPYC).", "pydefect, finite-size charge corrections, 9 runs: 2 to 3 s each on 4 vCPUs, summing to 20 s.", "Its runs, timed or not, include those on the perfect crystal, and the semilocal search for the defect's structures."]}}